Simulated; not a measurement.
{"formula": "PtSO4", "space_group": "P4_2/m", "property": "phonon spectrum", "method": {"name": "harmonic phonons by finite displacements in r²SCAN", "program": "The DFT code for the forces and phonopy 4.13 for the interpolation, with our own scripts for the force constants and sums", "known_error": "In our tests of r²SCAN on insulators without moments, the highest optical frequency at Γ, without any longitudinal shift, was typically 1.3% from the measured one (91 crystals) and the entropy at 298 K 1.2% (62), with nine in ten within about 6 and 4%, but one soft polar mode was 30% too low."}, "notes": ["The force constants are from frozen waves at 8 distinct wavevectors, on a superlattice that is at least 12 Å across.", "The LO–TO splitting is from Born charges and ε∞ found by perturbation theory with r²SCAN.", "The sums over the modes are given whether or not the crystal survives to each temperature, and leave out anharmonicity and thermal expansion.", "An instability between the calculated wavevectors could be missed, as could a weak one to a uniform strain.", "The Debye temperature is that of a Debye spectrum with the same mean frequency, and can lie far from the usual one, which rests on the sound waves.", "The dispersion's lines are in the reciprocal axes of the conventional cell, and run from Γ up to the wave that doubles the primitive cell. A point with * is interpolated, which is least sure for the lowest branches, and can make a real mode imaginary. At ζ = 0 the longitudinal modes have their shift for that direction.", "The values leave out spin–orbit coupling.", "The remaining notes are on the crystal's structure and ground state.", "In our tests on compounds of Rh, Ir, Pd, Pt or Au with oxygen or a halogen, the gap in r²SCAN was typically 30 to 50% narrower than HSE06's, which may itself be too wide.", "With spin–orbit coupling a gap in r²SCAN is usually too narrow, so it needn't be nearer the real one than the gap without."], "structure": {"cell": {"a": 4.321, "c": 8.829}, "sites": [["Pt", "2c", 0, 0.5, 0], ["S", "2e", 0, 0, 0.25], ["O", "8k", 0.1874, 0.2173, 0.1571]], "relaxed_in": "r²SCAN", "starting_structure": "a calculated one from the Open Quantum Materials Database"}, "values": {"has_imaginary_modes": false, "highest_frequency_cm-1": 1165, "optical_frequencies_at_gamma_cm-1": [101, 101, 102, 102, 152, 244, 244, 282, 293, 293, 310, 324, 327, 342, 342, 517, 539, 544, 551, 594, 613, 652, 652, 680, 680, 955, 970, 1023, 1043, 1043, 1089, 1089, 1153], "frequencies_at_zone_boundary_cm-1": {"Z": [25, 25, 71, 71, 96, 96, 115, 115, 238, 238, 303, 303, 308, 308, 326, 326, 339, 339, 529, 529, 546, 546, 612, 612, 656, 656, 676, 676, 963, 963, 1043, 1043, 1089, 1089, 1150, 1150], "R": [39, 65, 88, 91, 96, 130, 142, 166, 205, 243, 254, 296, 300, 307, 309, 322, 349, 352, 505, 532, 538, 546, 590, 617, 655, 672, 674, 692, 955, 968, 1030, 1038, 1061, 1093, 1108, 1165], "X": [39, 75, 86, 87, 99, 112, 128, 169, 193, 241, 272, 284, 306, 315, 315, 323, 347, 352, 515, 522, 535, 542, 601, 614, 660, 668, 670, 695, 957, 961, 1043, 1048, 1051, 1100, 1100, 1162], "M": [54, 111, 111, 112, 134, 136, 162, 162, 203, 203, 236, 281, 283, 317, 317, 329, 329, 373, 497, 522, 535, 544, 585, 620, 673, 673, 684, 684, 955, 966, 1038, 1046, 1046, 1072, 1152, 1152], "A": [80, 80, 105, 105, 124, 124, 163, 163, 202, 202, 256, 256, 317, 317, 331, 331, 339, 339, 511, 511, 536, 536, 606, 606, 671, 671, 686, 686, 958, 958, 1046, 1046, 1057, 1057, 1152, 1152]}, "dispersion_cm-1": {"(ζ, 0, 0)": {"ζ = 0": [0, 0, 0, 101, 101, 102, 104, 152, 244, 246, 282, 293, 293, 310, 324, 327, 342, 351, 517, 539, 544, 551, 594, 613, 652, 652, 680, 691, 955, 970, 1023, 1043, 1089, 1089, 1130, 1153], "ζ = 1/4*": [27, 41, 53, 98, 105, 106, 136, 151, 214, 244, 282, 285, 300, 315, 319, 321, 346, 352, 520, 531, 539, 543, 602, 605, 660, 663, 672, 692, 955, 965, 1026, 1047, 1076, 1095, 1111, 1164], "ζ = 1/2": [39, 75, 86, 87, 99, 112, 128, 169, 193, 241, 272, 284, 306, 315, 315, 323, 347, 352, 515, 522, 535, 542, 601, 614, 660, 668, 670, 695, 957, 961, 1043, 1048, 1051, 1100, 1100, 1162]}, "(ζ, ζ, 0)": {"ζ = 0": [0, 0, 0, 101, 101, 102, 104, 152, 244, 246, 282, 293, 293, 310, 324, 327, 342, 351, 517, 539, 544, 551, 594, 613, 652, 652, 680, 691, 955, 970, 1023, 1043, 1089, 1089, 1130, 1153], "ζ = 1/4": [48, 62, 74, 94, 113, 128, 153, 155, 212, 213, 272, 279, 296, 320, 321, 323, 336, 362, 522, 525, 530, 543, 598, 606, 668, 672, 677, 684, 957, 962, 1028, 1048, 1071, 1088, 1132, 1149], "ζ = 1/2": [54, 111, 111, 112, 134, 136, 162, 162, 203, 203, 236, 281, 283, 317, 317, 329, 329, 373, 497, 522, 535, 544, 585, 620, 673, 673, 684, 684, 955, 966, 1038, 1046, 1046, 1072, 1152, 1152]}, "(0, 0, ζ)": {"ζ = 0": [0, 0, 0, 101, 101, 102, 102, 152, 244, 244, 282, 293, 293, 324, 327, 327, 342, 342, 517, 542, 544, 551, 594, 625, 652, 652, 680, 680, 955, 970, 1043, 1043, 1089, 1089, 1147, 1153], "ζ = 1/4*": [15, 15, 49, 84, 84, 112, 112, 135, 241, 241, 291, 298, 298, 321, 325, 327, 341, 341, 520, 539, 543, 549, 600, 621, 654, 654, 678, 678, 958, 968, 1043, 1043, 1089, 1089, 1148, 1152], "ζ = 1/2": [25, 25, 71, 71, 96, 96, 115, 115, 238, 238, 303, 303, 308, 308, 326, 326, 339, 339, 529, 529, 546, 546, 612, 612, 656, 656, 676, 676, 963, 963, 1043, 1043, 1089, 1089, 1150, 1150]}}, "density_of_states": {"bin_width_cm-1": 100, "percent_of_modes": [11, 13, 10, 16, 0, 13, 15, 0, 0, 6, 11, 6]}, "mean_frequency_cm-1": 506, "mean_frequency_by_element_cm-1": {"Pt": 143, "S": 671, "O": 555}, "debye_temperature_of_the_mean_frequency_K": 971, "widest_gap_cm-1": 260, "branch_groups": [{"branches": 18, "range_cm-1": [0, 373], "kinetic_energy_percent": {"O": 56, "Pt": 32, "S": 12}}, {"branches": 4, "range_cm-1": [497, 551], "kinetic_energy_percent": {"O": 83, "S": 15}}, {"branches": 2, "range_cm-1": [585, 625], "kinetic_energy_percent": {"O": 97}}, {"branches": 4, "range_cm-1": [652, 695], "kinetic_energy_percent": {"O": 79, "S": 19}}, {"branches": 2, "range_cm-1": [955, 970], "kinetic_energy_percent": {"O": 99}}, {"branches": 6, "range_cm-1": [1023, 1165], "kinetic_energy_percent": {"O": 59, "S": 41}}], "zero_point_energy_meV_per_atom": 94.1, "vibrational_free_energy_meV_per_atom": {"50 K": 94, "100 K": 92, "200 K": 83, "298 K": 69, "600 K": -6, "1000 K": -157}, "vibrational_entropy_J_per_K_mol_atoms": {"50 K": 1.8, "100 K": 5.1, "200 K": 11.5, "298 K": 17.0, "600 K": 30.2, "1000 K": 41.7}, "isochoric_heat_capacity_J_per_K_mol_atoms": {"50 K": 3.1, "100 K": 6.6, "200 K": 12.1, "298 K": 15.8, "600 K": 21.3, "1000 K": 23.5}, "isochoric_specific_heat_at_298_K_J_per_g_K": 0.325, "mean_on_site_force_constant_N_per_m": {"Pt": 398, "S": 1131, "O": 384}, "rms_displacement_along_one_axis_at_298_K_Å": {"Pt": 0.084, "S": 0.084, "O": 0.103}, "rms_displacement_along_one_axis_at_0_K_Å": {"Pt": 0.031, "S": 0.04, "O": 0.056}, "rms_displacement_by_axis_at_298_K_Å": {"Pt": {"c": 0.07, "perpendicular to c": 0.09}, "S": {"c": 0.067, "perpendicular to c": 0.092}, "O": {"c": 0.093, "perpendicular to c": 0.108}}}, "ground_state": {"method": "r²SCAN", "program": "dft", "energy_above_hull_meV_per_atom": 0, "magnetic_order": "none"}, "notes_on_the_results": {"notes": ["The optical frequencies at Γ are without the shift of the longitudinal modes, which takes none above the highest.", "The zone's boundary is listed only where a wave doubles the cell. The softest mode there has 57% of its kinetic energy on Pt, 29% on O and 14% on S, and moves the atoms mostly perpendicular to c.", "The remaining notes are on the crystal's structure and ground state.", "An estimate puts this formula's other structure higher. It rests on a stored DFT result in the DFT code's r²SCAN+rVV10, shifted by a fit to the scale of the DFT code's r²SCAN. Only the shift depends on a structure that a learned potential relaxed."]}, "run_times": {"this_property": ["r²SCAN single point, 13 runs (12 atoms, 128 k-points): 9 to 25 s each on 4 vCPUs (AMD EPYC), summing to 4.0 min.", "r²SCAN single point, 57 runs: from 11 s (24 atoms, 64 k-points) to 32 s (48 atoms, 32 k-points) on 16 vCPUs (AMD EPYC), summing to 18 min.", "r²SCAN DFPT permittivity and Born charges with their ground state (12 atoms, 100 k-points, further k-points of its own for the field's response): 9 s on 16 vCPUs (AMD EPYC).", "phonopy, phonon spectrum and thermal properties from given force constants (12 atoms): 2 s on 4 vCPUs (AMD EPYC).", "phonopy, phonon density of states from given force constants (12 atoms): 2 s on 4 vCPUs (AMD EPYC).", "phonopy, phonon dispersion from given force constants (12 atoms): 2 s on 4 vCPUs (AMD EPYC).", "Together these used 5.1 vCPU-hours."]}}